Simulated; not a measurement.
{"material": "amorphous SiO₂/largely crystalline HfO₂ with an oxide layer of 50% Al and 50% Y", "family": "dipole layers between amorphous silica and largely crystalline hafnia", "design": {"dopant": "Y", "codopant": "Al", "share": 50}, "added_cations_1e14_per_cm2": {"Al": 3.63, "Y": 3.63}, "method": "Learned potentials made this structure. NEP89 quenched the two films, and PET-MAD relaxed them, and then, with every mass set to 25 u, melted the middle of the stack at 5000 K, held it at 3200 K for 4.5 ps, cooled it to 1400 K in 9 ps and then to 100 K, and relaxed it. r²SCAN at 500 eV (PAW, Γ point, dipole correction) then relaxed it for up to 12 steps, towards 0.12 eV/Å. Atoms tagged 0 stayed where the potentials put them, and those tagged 2 moved as one body. The undoped stacks' and crystalline oxides' values were calculated beforehand in the DFT code, with the same PAW files. A threshold shift is the vacuum step of a blank, which is the same stack with a layer of HfO₂, less this stack's.", "check_against_measurements": "This method missed its check: for six elements, differences between mean shifts were 0.32 V off, where 0.25 was allowed and predicting no change gives 0.44. That supports a large change's direction, and not its size. The other quantities are unchecked. Measured with Al alone, in other stacks: +40 mV for each 10¹⁴/cm² (Suarez-Segovia et al., IEEE Electron Device Letters), and +0.12 V for 0.56 nm of its oxide (Zheng et al., IEEE Transactions on Electron Devices, 2022). Measured with Y alone, in other stacks: −0.14 V for 0.1 nm of its oxide, and −0.22 V for 0.7 nm (Zheng et al., IEEE Transactions on Electron Devices, 2022).", "limits": "There is no silicon channel, gate metal or fixed charge, and the layer was put at the interface by hand. The potentials have no explicit long-range electrostatics. PET-MAD's energies favour large dipoles more than r²SCAN's do, so it probably exaggerates differences between layers. The slab's free faces can set its gap. The melt's height is fixed by an assumed volume for each oxide, which the added thickness mostly repeats.", "note": "This is one small glass. Its step scatters from glass to glass by 0.6 to 1.2 V, depending on the layer, so only the mean of many is a prediction. A state's shares are as the DFT code divides it among the atoms, and another division would give other shares.", "zero_of_the_shifts": "The blank only adds HfO₂ to HfO₂, which should shift nothing, yet its vacuum step lies 0.26 ± 0.05 V from that of the stack with no layer, for an unknown cause. So the zero of these shifts is unsure by about that much, and those from the blank were mostly more negative than the measured ones. This layer's mean shift is negative from the blank and positive from the stack with no layer, so the calculation doesn't show which way it moves a threshold.", "threshold_shift_of_all_cells_V": {"mean": -0.181, "standard_error": 0.07, "cells": 128, "mean_from_the_stack_with_no_layer": 0.084}, "r2SCAN": {"vacuum_step_hafnia_less_silica_eV": -1.546, "slab_gap_eV": 3.979, "highest_filled_state_shares": {"Si": 0.01, "O": 0.94, "Hf": 0.01, "Y": 0.04, "Al": 0.01}, "lowest_empty_state_shares": {"Si": 0.0, "O": 0.4, "Hf": 0.6, "Y": 0.0, "Al": 0.0}, "threshold_shift_V": -0.596, "largest_force_left_eV_per_angstrom": 0.085, "dopants": {"Al": {"effective_coordination_number": 3.92, "oxygen_bond_angstrom": 1.76, "share_of_its_oxygens_on_Si": 0.53, "share_of_its_oxygens_on_Hf": 0.33}, "Y": {"effective_coordination_number": 5.14, "oxygen_bond_angstrom": 2.274, "share_of_its_oxygens_on_Si": 0.41, "share_of_its_oxygens_on_Hf": 0.53}}, "Si_O_Si_bridges": 41, "oxygens_on_one_Si": 14, "O_O_bonds": 0}, "structure_from_the_learned_potentials": {"cell_angstrom": [10.5, 10.5, 29.0], "elements": "Si Si O O O Si O Si Si O O Si O O Si O O O O O O Si O O Si Si Si Si O O O Si O O O O Si O Si O O O O O Si O O O Si O O Si O Si O O Si O O O Si O Si O O O O O Si O Si O Hf O Hf O O O O O O O O O Hf Hf Hf Hf O O O O O O O Hf Hf Hf O O O O O Hf Hf O O O O Hf O Hf O O O Hf O Hf Hf O Hf O O Hf O O O O Hf Hf Hf O Hf O O O O O Hf O Hf O O O O Y Al O O Y O O O O O O Y Al O Al O Al Y O", "tags": "11010011101110000100101101000010011000100000001101111100010111110011101111111111112121212122211211222122222122221212212212121221212111212111122211111111111111111111", "positions_angstrom": [[9.2, 6.221, 11.669], [5.697, 7.507, 9.521], [6.332, 1.3, 5.218], [8.04, 4.479, 14.785], [5.314, 8.679, 8.425], [4.929, 1.329, 6.072], [4.364, 2.145, 11.39], [8.285, 3.408, 10.53], [2.447, 0.976, 14.155], [9.841, 3.925, 6.945], [6.421, 1.796, 15.899], [7.607, 10.319, 12.975], [1.104, 3.552, 11.555], [1.359, 10.039, 5.465], [8.41, 9.022, 7.412], [3.289, 8.158, 5.645], [5.456, 6.79, 6.441], [6.877, 2.837, 11.015], [3.045, 9.826, 7.658], [9.927, 9.384, 6.983], [4.476, 6.583, 10.04], [8.284, 3.799, 7.407], [1.766, 1.296, 10.567], [1.026, 1.743, 14.286], [10.483, 0.13, 6.11], [2.504, 8.519, 14.621], [7.74, 1.018, 5.992], [6.879, 6.454, 7.136], [4.402, 2.863, 6.152], [0.426, 1.409, 6.98], [9.485, 2.283, 10.796], [3.821, 6.833, 6.424], [3.861, 0.31, 5.381], [5.776, 3.206, 13.43], [0.369, 6.068, 11.737], [8.003, 7.577, 6.807], [0.567, 2.962, 7.371], [3.082, 6.84, 7.902], [0.598, 2.426, 10.49], [7.867, 2.301, 6.979], [8.279, 9.181, 9.004], [9.19, 0.723, 5.239], [6.716, 6.516, 8.755], [3.444, 5.372, 5.798], [4.472, 10.071, 8.431], [1.948, 3.514, 6.797], [2.562, 4.704, 16.424], [4.008, 10.483, 9.984], [2.856, 9.693, 6.027], [8.684, 4.716, 11.416], [9.149, 1.753, 16.077], [3.444, 5.794, 9.074], [6.478, 8.19, 10.732], [7.73, 1.42, 16.729], [8.104, 3.951, 8.998], [0.556, 2.949, 8.989], [3.469, 4.04, 6.747], [4.083, 8.419, 14.357], [7.447, 10.14, 6.774], [6.884, 9.186, 13.93], [5.835, 2.274, 12.148], [2.928, 0.442, 12.666], [1.687, 5.042, 11.449], [2.502, 5.519, 12.73], [3.98, 4.497, 8.252], [5.157, 0.792, 7.605], [2.199, 5.342, 9.968], [8.334, 9.656, 11.654], [3.286, 0.948, 11.132], [7.414, 4.981, 6.711], [8.047, 8.602, 10.495], [8.952, 7.255, 10.466], [7.742, 6.421, 19.678], [2.277, 7.359, 15.761], [7.599, 1.058, 19.686], [4.14, 2.098, 17.803], [0.733, 2.465, 18.2], [6.023, 5.348, 19.91], [7.642, 7.805, 18.211], [0.339, 5.608, 14.605], [5.914, 2.529, 20.053], [9.348, 2.436, 20.076], [2.428, 9.485, 23.773], [9.221, 10.386, 19.652], [2.426, 2.8, 22.248], [2.517, 3.539, 18.122], [5.925, 8.049, 22.254], [9.399, 8.907, 17.954], [4.176, 6.646, 21.768], [7.697, 10.45, 17.495], [9.427, 9.481, 23.778], [7.675, 9.168, 21.961], [2.425, 1.424, 23.72], [9.464, 7.832, 20.084], [5.026, 10.114, 16.44], [4.178, 0.135, 23.345], [0.97, 5.896, 16.511], [9.561, 3.853, 18.56], [2.426, 6.675, 23.723], [0.676, 9.168, 21.958], [0.679, 6.647, 21.767], [3.64, 1.657, 14.971], [0.676, 3.918, 21.955], [5.926, 2.801, 22.248], [7.677, 0.134, 23.346], [2.424, 4.233, 23.774], [7.674, 6.648, 21.767], [5.892, 7.874, 20.078], [4.175, 1.397, 21.764], [7.676, 5.384, 23.347], [0.678, 1.396, 21.762], [9.426, 2.8, 22.248], [9.494, 5.284, 19.97], [5.927, 4.229, 23.777], [9.264, 8.584, 15.96], [4.176, 5.384, 23.349], [7.677, 1.396, 21.763], [5.919, 8.851, 17.985], [0.677, 5.384, 23.346], [9.427, 6.671, 23.721], [0.558, 0.863, 19.388], [4.176, 3.919, 21.96], [2.444, 7.4, 20.102], [9.426, 8.05, 22.252], [0.272, 10.329, 17.628], [4.179, 9.171, 21.957], [9.426, 1.42, 23.716], [1.155, 5.002, 18.645], [2.427, 8.051, 22.251], [4.043, 1.143, 19.709], [0.677, 0.135, 23.344], [4.021, 4.789, 18.69], [4.301, 6.553, 19.684], [8.805, 6.889, 13.033], [5.926, 9.478, 23.782], [5.779, 0.015, 19.316], [9.427, 4.231, 23.775], [2.409, 0.083, 19.583], [5.981, 3.938, 18.417], [7.672, 2.416, 18.091], [0.604, 6.623, 19.719], [5.927, 1.419, 23.715], [7.677, 3.919, 21.958], [5.923, 6.67, 23.723], [1.465, 8.163, 13.448], [4.405, 6.268, 15.939], [4.749, 1.354, 16.246], [10.078, 4.416, 16.692], [6.152, 7.875, 16.126], [9.867, 3.457, 14.742], [7.771, 4.919, 18.222], [5.576, 4.315, 16.456], [5.857, 5.911, 14.428], [6.366, 0.774, 12.511], [0.24, 7.323, 17.848], [8.788, 0.537, 13.768], [10.244, 10.454, 15.242], [1.141, 6.49, 13.351], [2.691, 2.709, 20.055], [5.533, 9.102, 15.026], [2.065, 10.056, 15.006], [6.309, 4.221, 14.738], [7.827, 6.888, 14.894], [4.406, 7.516, 17.942]]}, "structure_after_r2SCAN": {"cell_angstrom": [10.5, 10.5, 29.0], "elements": "Si Si O O O Si O Si Si O O Si O O Si O O O O O O Si O O Si Si Si Si O O O Si O O O O Si O Si O O O O O Si O O O Si O O Si O Si O O Si O O O Si O Si O O O O O Si O Si O Hf O Hf O O O O O O O O O Hf Hf Hf Hf O O O O O O O Hf Hf Hf O O O O O Hf Hf O O O O Hf O Hf O O O Hf O Hf Hf O Hf O O Hf O O O O Hf Hf Hf O Hf O O O O O Hf O Hf O O O O Y Al O O Y O O O O O O Y Al O Al O Al Y O", "tags": "11010011101110000100101101000010011000100000001101111100010111110011101111111111112121212122211211222122222122221212212212121221212111212111122211111111111111111111", "positions_angstrom": [[9.269, 6.192, 11.633], [5.709, 7.516, 9.527], [6.332, 1.3, 5.218], [8.296, 4.27, 14.745], [5.314, 8.679, 8.425], [4.929, 1.329, 6.072], [4.454, 2.077, 11.427], [8.33, 3.391, 10.514], [2.693, 0.826, 14.165], [9.841, 3.925, 6.945], [6.724, 1.572, 15.832], [7.802, 10.288, 12.951], [1.116, 3.548, 11.567], [1.359, 10.039, 5.465], [8.41, 9.022, 7.412], [3.289, 8.158, 5.645], [5.456, 6.79, 6.441], [6.923, 2.823, 10.994], [3.045, 9.826, 7.658], [9.927, 9.384, 6.983], [4.484, 6.592, 10.04], [8.284, 3.799, 7.407], [1.838, 1.318, 10.606], [1.275, 1.588, 14.292], [10.483, 0.13, 6.11], [2.746, 8.381, 14.601], [7.74, 1.018, 5.992], [6.879, 6.454, 7.136], [4.402, 2.863, 6.152], [0.426, 1.409, 6.98], [9.523, 2.26, 10.792], [3.821, 6.833, 6.424], [3.861, 0.31, 5.381], [5.907, 3.08, 13.445], [0.436, 6.072, 11.691], [8.003, 7.577, 6.807], [0.567, 2.962, 7.371], [3.082, 6.84, 7.902], [0.638, 2.414, 10.489], [7.867, 2.301, 6.979], [8.279, 9.181, 9.004], [9.19, 0.723, 5.239], [6.716, 6.516, 8.755], [3.444, 5.372, 5.798], [4.472, 10.071, 8.431], [1.948, 3.514, 6.797], [2.874, 4.506, 16.348], [4.036, 10.462, 9.978], [2.856, 9.693, 6.027], [8.748, 4.691, 11.4], [9.448, 1.546, 16.045], [3.462, 5.8, 9.07], [6.51, 8.187, 10.738], [8.024, 1.199, 16.678], [8.104, 3.951, 8.998], [0.556, 2.949, 8.989], [3.469, 4.04, 6.747], [4.313, 8.289, 14.277], [7.447, 10.14, 6.774], [7.113, 9.166, 13.913], [5.946, 2.192, 12.136], [3.064, 0.306, 12.646], [1.734, 5.022, 11.437], [2.544, 5.503, 12.714], [3.98, 4.497, 8.252], [5.157, 0.792, 7.605], [2.225, 5.31, 9.953], [8.479, 9.602, 11.62], [3.356, 0.909, 11.144], [7.414, 4.981, 6.711], [8.082, 8.57, 10.481], [8.96, 7.207, 10.436], [8.071, 6.167, 19.592], [2.545, 7.17, 15.689], [7.924, 0.792, 19.612], [4.5, 1.897, 17.747], [1.074, 2.228, 18.121], [6.354, 5.096, 19.835], [7.965, 7.559, 18.118], [0.442, 5.545, 14.596], [6.246, 2.27, 19.998], [9.688, 2.165, 19.988], [2.767, 9.19, 23.7], [9.549, 10.123, 19.588], [2.765, 2.505, 22.174], [2.844, 3.309, 18.038], [6.264, 7.754, 22.18], [9.727, 8.671, 17.889], [4.515, 6.351, 21.694], [8.003, 10.23, 17.444], [9.766, 9.186, 23.705], [8.014, 8.873, 21.887], [2.764, 1.129, 23.647], [9.791, 7.564, 20.014], [5.292, 9.909, 16.411], [4.517, -0.16, 23.272], [1.267, 5.676, 16.439], [9.886, 3.599, 18.483], [2.765, 6.38, 23.65], [1.015, 8.873, 21.884], [1.018, 6.352, 21.693], [3.922, 1.487, 14.936], [1.015, 3.623, 21.882], [6.265, 2.506, 22.174], [8.016, -0.161, 23.273], [2.763, 3.938, 23.701], [8.014, 6.353, 21.694], [6.235, 7.61, 20.007], [4.514, 1.102, 21.69], [8.016, 5.089, 23.273], [1.018, 1.101, 21.689], [9.765, 2.505, 22.174], [9.825, 5.023, 19.89], [6.266, 3.934, 23.703], [9.552, 8.39, 15.9], [4.515, 5.089, 23.275], [8.017, 1.101, 21.69], [6.237, 8.618, 17.917], [1.016, 5.089, 23.272], [9.766, 6.376, 23.647], [0.882, 0.63, 19.301], [4.516, 3.624, 21.886], [2.774, 7.136, 20.042], [9.765, 7.755, 22.178], [0.567, 10.113, 17.543], [4.518, 8.876, 21.883], [9.765, 1.125, 23.643], [1.483, 4.759, 18.569], [2.766, 7.756, 22.177], [4.367, 0.897, 19.63], [1.016, -0.16, 23.27], [4.324, 4.546, 18.658], [4.631, 6.306, 19.615], [8.95, 6.854, 13.022], [6.265, 9.183, 23.708], [6.097, -0.242, 19.269], [9.766, 3.936, 23.701], [2.736, -0.156, 19.471], [6.291, 3.693, 18.364], [7.961, 2.179, 18.038], [0.932, 6.362, 19.647], [6.266, 1.124, 23.642], [8.016, 3.624, 21.884], [6.262, 6.375, 23.649], [1.584, 8.125, 13.501], [4.677, 6.068, 15.882], [5.053, 1.146, 16.184], [10.415, 4.159, 16.618], [6.437, 7.698, 16.043], [10.115, 3.238, 14.669], [8.098, 4.672, 18.142], [5.865, 4.129, 16.42], [6.142, 5.741, 14.397], [6.55, 0.718, 12.459], [0.562, 7.088, 17.778], [9.025, 0.5, 13.699], [10.486, 10.248, 15.14], [1.178, 6.473, 13.333], [3.016, 2.454, 19.983], [5.779, 8.927, 14.969], [2.347, 9.917, 15.044], [6.564, 4.051, 14.706], [8.138, 6.649, 14.938], [4.724, 7.274, 17.877]]}, "run_times": ["melt and quench of 2 cells with the learned potential PET-MAD, 64 runs (164 atoms): 1,967 to 5,320 s each on 4 vCPUs (AMD EPYC, Intel Xeon).", "r²SCAN relaxation, 128 runs (164 atoms): 101 to 835 s each on 16 vCPUs (AMD EPYC, Intel Xeon).", "HSE06 single point, 4 runs (164 atoms): 487 to 615 s each on 16 vCPUs (AMD EPYC)."]}